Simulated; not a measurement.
{"formula": "V6CoSi", "space_group": "Pm-3", "property": "orbital make-up of the electronic states", "method": {"name": "r²SCAN, with Löwdin's projections of the states", "program": "our DFT code", "known_error": "In our tests on 61 crystals, our DFT code and VASP agreed within 0.05 eV on a centre and 1 point on a share nine times in ten, but another choice of orbitals often changes a share by 10 to 60% of itself, and typically moves a centre by 0.1 eV, or by 0.3 for an early metal's d and 0.7 for a metal's p."}, "notes": ["Our DFT code projects the states on free atoms' orbitals, made orthogonal by Löwdin's method, and our own script averages over energy, so counts and shares are approximate.", "A shell's centre is the mean energy of the middle 80% of its filled states, over all its element's atoms, and its marks are the means around their 10% and 90% points. Its count includes its share of the bonds, so a formally empty shell has one too.", "Energies are from the Fermi level, and states are counted down to −12 eV, or −17 for V 3d and Si 3p. A shell may have gaps between its marks, so its centre is a mean and needn't be a level. Weight in a distant band can pull a mark far out, and the centre too.", "Densities of states are of both spins, and are converged to about 5%, except beside narrow peaks and in dips. Those at the Fermi level are averaged over about 0.1 eV, so beside a steep edge they take in its tail.", "The rest of the states lies in shells that aren't named, such as most elements' outer s, or in no orbital, as between the atoms. Most metals' empty p shells aren't projected on, so their neighbours' counts and shares take in part of that weight.", "The remaining notes are on the crystal's structure and ground state.", "r²SCAN puts the magnetic metals Cr, Fe and Co too low in energy beside many of their compounds, so one that has been made can seem unstable, most of all where that element is among its competing phases."], "caution": "The crystal's structure or ground state is in some doubt; see the notes after the results.", "structure": {"cell": {"a": 4.649}, "sites": [["V", "6f", 0.2468, 0, 0.5], ["Co", "1a", 0, 0, 0], ["Si", "1b", 0.5, 0.5, 0.5]], "relaxed_in": "r²SCAN", "starting_structure": "a calculated one from the Open Quantum Materials Database"}, "values": {"filled_shells": {"V 3d": {"electrons_per_atom": 4.0, "centre_eV": -1.85, "lower_mark_eV": -3.9, "upper_mark_eV": -0.5}, "Co 3d": {"electrons_per_atom": 7.8, "centre_eV": -2.45, "lower_mark_eV": -3.5, "upper_mark_eV": -1.1}, "Si 3p": {"electrons_per_atom": 3.2, "centre_eV": -3.95, "lower_mark_eV": -5.6, "upper_mark_eV": -1.9}}, "states_at_the_fermi_level_per_eV_per_atom": 1.28, "mean_states_per_eV_per_atom_in_ranges_from_the_fermi_level": {"−1.5 to 0 eV": 1.16, "−0.3 to 0 eV": 0.89, "0 to 0.3 eV": 1.45, "0 to 1.5 eV": 0.93}, "shares_at_the_fermi_level_percent": {"V 3d": 80, "Co 3d": 8, "Si 3p": 2, "the rest": 11}, "states_at_the_fermi_level_per_eV_per_atom_of_its_element": {"V 3d": 1.36, "Co 3d": 0.82, "Si 3p": 0.17}}, "ground_state": {"method": "r²SCAN", "program": "our DFT code", "energy_above_hull_meV_per_atom": 30, "magnetic_order": "antiferromagnetic"}, "notes_on_the_results": {"notes": ["Within 1.5 eV of the Fermi level the density of states, per eV and atom and averaged over about 0.1 eV, is highest (1.83) at −1.10 eV. Within 1.5 eV of the Fermi level it is lowest (0.53) at +0.90 eV.", "The remaining notes are on the crystal's structure and ground state.", "DFT often gives a metal weak moments that the real one lacks, so this one's may not be real."]}, "run_times": {"this_property": ["Our DFT code, r²SCAN single point with density of states (16 atoms, 256 k-points, 1,372-point k-mesh for the density of states, spin-polarised): 79 s on 16 vCPUs (AMD EPYC)."]}}